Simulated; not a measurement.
{"formula": "Mg2TiSnO6", "space_group": "R3", "property": "band gap under pressure", "method": {"name": "r²SCAN, from cells of slightly less and more volume with the shape and atoms relaxed, at 0 K", "program": "dft", "known_error": "In our tests of r²SCAN on nine mostly stiff crystals without moments, the gap's dE/d ln V was on average 1.0 eV from the measured one and its dE/dP 7 meV per GPa, though a soft crystal's error per GPa can be many times that."}, "notes": ["The slopes leave out spin–orbit coupling, which can change them.", "The remaining notes are on the crystal's structure and ground state.", "In a wide-gap oxide of Ti, V, Nb, Ta, Mo or W, the gap in r²SCAN is typically 0 to 15% below the measured edge of absorption, by our tests."], "structure": {"cell": {"a": 5.155, "c": 13.848}, "sites": [["Mg", "3a", 0, 0, 0], ["Mg", "3a", 0, 0, 0.4967], ["Ti", "3a", 0, 0, 0.209], ["Sn", "3a", 0, 0, 0.7086], ["O", "9b", 0.0378, 0.3447, 0.2716], ["O", "9b", 0.042, 0.6754, 0.7741]], "relaxed_in": "r²SCAN", "starting_structure": "a calculated one from the Alexandria database"}, "values": {"gap_slope_with_pressure_meV_per_GPa": 20.2, "gap_slope_with_log_volume_eV": -3.69, "least_direct_gap_slope_with_log_volume_eV": -3.41, "hydrostatic_bulk_modulus_GPa": 183}, "ground_state": {"method": "r²SCAN", "program": "dft", "energy_above_hull_meV_per_atom": 30, "band_gap_eV": 3.7, "band_gap_with_spin_orbit_eV": 3.69, "magnetic_order": "none"}, "notes_on_the_results": {"notes": ["With 2% less and more volume (steps of 0.02 in ln V), and the shape and atoms relaxed, the pressure changes by +3.82 and −3.49 GPa, which is a bulk modulus of 183 GPa. Each 1% of volume changes a by 0.31% and c by 0.38%.", "The r²SCAN gap changes by +75 meV when squeezed and by −73 meV when stretched, so dE/d ln V is −3.69 eV and dE/dP is 20.2 meV per GPa.", "The least direct gap changes by +69 meV when squeezed and by −67 meV when stretched, so its dE/d ln V is −3.41 eV and its dE/dP is 18.7 meV per GPa."]}, "run_times": {"this_property": ["r²SCAN relaxation in a fixed cell, 5 runs (10 atoms, 7×7×7 k-mesh): from 9 s to 36 s (both of those: 5 steps) on 16 vCPUs, summing to 78 s.", "r²SCAN single point with band energies, 3 runs (10 atoms, 98 k-points): from 13 s (bands at 43 k-points) to 15 s (bands at 53 k-points) on 4 vCPUs (Intel Xeon), summing to 42 s.", "Together these used 24 vCPU-minutes."]}}